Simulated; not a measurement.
{"formula": "Ni5Cu2Zn2", "space_group": "C2/m", "property": "magnetic moments under pressure", "method": {"name": "r²SCAN, from cells of slightly less and more volume with the shape and atoms relaxed, at 0 K", "program": "dft", "known_error": "In our tests of r²SCAN on three strongly magnetic metals, the net moment's fall with pressure was within 12% of the measured one in two of them, but three times too small in YFe₂, and in 29 crystals whose d ln m/d ln V was 1 or more, another meta-GGA found no magnetic order in half, and typically differed by a factor of two in the rest."}, "caution": "The crystal's structure or ground state is in some doubt; see the notes after the results.", "structure": {"cell": {"a": 10.681, "b": 3.544, "c": 5.591, "beta": 108.71}, "sites": [["Ni", "2a", 0, 0, 0], ["Ni", "4i", 0.1117, 0, 0.6721], ["Ni", "4i", 0.3305, 0, 0.0009], ["Cu", "4i", 0.2234, 0, 0.3292], ["Zn", "4i", 0.4454, 0, 0.6737]], "relaxed_in": "r²SCAN", "starting_structure": "a calculated one from the Alexandria database"}, "values": {"log_moment_slope_with_log_volume": 5.79, "hydrostatic_bulk_modulus_GPa": 181}, "ground_state": {"method": "r²SCAN", "program": "dft", "energy_above_hull_meV_per_atom": 46, "magnetic_order": "ferromagnetic", "kind_of_order_is_decided_in_this_method": false}, "notes_on_the_results": {"notes": ["With 2% less and more volume (steps of 0.02 in ln V), and the shape and atoms relaxed, in the same magnetic order, the pressure changes by +3.80 and −3.44 GPa, which is a bulk modulus of 181 GPa. Each 1% of volume changes a by 0.34%, b by 0.33% and c by 0.33%, and the angles too.", "The integral of the spin density's size, which is 0.18 μB per atom, changes by −12.09% when squeezed and by +11.06% when stretched, so d ln m/d ln V is 5.79. The net moment changes by −0.140 and +0.126 μB per formula unit.", "The remaining notes are on the crystal's structure and ground state.", "The magnetic order is undecided, since the lowest states are too close to rank with confidence. DFT often gives a metal weak moments that the real one lacks, so this one's may not be real."]}, "run_times": {"this_property": ["r²SCAN relaxation in a fixed cell, 7 runs (9 atoms, 972 k-points, spin-polarised): from 33 s to 96 s (both of those: 3 steps) on 16 vCPUs, summing to 8.2 min."]}}